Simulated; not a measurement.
{"formula": "Rb4Au2BiSb", "space_group": "Amm2", "property": "band gap under pressure", "method": {"name": "r²SCAN+rVV10, from cells of slightly less and more volume with the shape and atoms relaxed, at 0 K", "program": "dft", "known_error": "In our tests of r²SCAN on nine mostly stiff crystals without moments, the gap's dE/d ln V was on average 1.0 eV from the measured one and its dE/dP 7 meV per GPa, though a soft crystal's error per GPa can be many times that."}, "notes": ["The slopes leave out spin–orbit coupling, which can change them.", "The remaining notes are on the crystal's structure and ground state.", "With spin–orbit coupling a gap in r²SCAN+rVV10 is usually too narrow, so it needn't be nearer the real one than the gap without."], "caution": "Some of these results are doubtful; see the notes after them.", "structure": {"cell": {"a": 6.856, "b": 10.987, "c": 7.934}, "sites": [["Rb", "4d", 0, 0.1659, 0], ["Rb", "4e", 0.5, 0.1692, 0.3545], ["Au", "4c", 0.2572, 0, 0.6833], ["Bi", "2a", 0, 0, 0.4189], ["Sb", "2b", 0.5, 0, 0.944]], "relaxed_in": "r²SCAN+rVV10", "starting_structure": "a calculated one from the Open Quantum Materials Database"}, "values": {"gap_slope_with_pressure_meV_per_GPa": -27.8, "gap_slope_with_log_volume_eV": 0.46, "least_direct_gap_slope_with_log_volume_eV": 0.46, "hydrostatic_bulk_modulus_GPa": 16.7}, "ground_state": {"method": "r²SCAN+rVV10", "program": "dft", "energy_above_hull_meV_per_atom": 0, "band_gap_eV": 1.39, "band_gap_with_spin_orbit_eV": 1.26, "magnetic_order": "none"}, "notes_on_the_results": {"notes": ["With 2% less and more volume (steps of 0.02 in ln V), and the shape and atoms relaxed, the pressure changes by +0.35 and −0.32 GPa, which is a bulk modulus of 16.7 GPa. Each 1% of volume changes a by 0.59%, b by 0.37% and c by 0.04%.", "The r²SCAN+rVV10 gap changes by −11 meV when squeezed and by +7 meV when stretched, so dE/d ln V is 0.46 eV and dE/dP is −27.8 meV per GPa.", "The gap stays direct, so the least direct gap has nearly the same slope.", "A slope of under 1 eV in the volume is within the method's error, so even its sign is unsure.", "The remaining notes are on the crystal's structure and ground state.", "Spin–orbit coupling narrows the gap in r²SCAN+rVV10 little, if at all. In our tests on such compounds of Pb, Bi or Po, that gap was typically 20 to 30% narrower than HSE06's, which may itself be too wide."]}, "run_times": {"this_property": ["r²SCAN+rVV10 relaxation in a fixed cell, 6 runs (8 atoms, 144 k-points): from 13 s (3 steps) to 29 s (4 steps) on 16 vCPUs (Intel Xeon), summing to 2.3 min.", "r²SCAN+rVV10 single point with band energies, 3 runs (8 atoms, 36 k-points, bands at 39 k-points): 31 to 36 s each on 4 vCPUs (Intel Xeon), summing to 1.7 min.", "Together these used 43 vCPU-minutes."]}}